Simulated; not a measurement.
{"formula": "La3ScO6", "space_group": "R-3", "property": "surface energy and band edges", "of": {"face": "(1 0 -1 1)", "terminations": ["O, with La at 0.17 Å, O at 0.31 Å and Sc at 0.60 Å beneath it as cut", "O, with La at 0.29 Å beneath it as cut"]}, "method": {"name": "r²SCAN on a slab", "program": "dft"}, "notes": ["The cut breaks 12.5 La–O (2.38 to 2.50 Å) and 2.1 Sc–O (2.14 Å) bonds per nm², for the two new faces together.", "The slab's two sides differ, so its energy and stress are their means, and any pair of numbers is in the order of the terminations.", "The slab is bare and stoichiometric. A learned potential (PET-OMat) chose its cut.", "The remaining notes are on the crystal's structure and ground state.", "The gap in r²SCAN is typically 20 to 30% too narrow, by our tests."], "caution": "Some of these results are doubtful; see the notes after them.", "values": {"mean_surface_energy_J_per_m2": null, "ionisation_energy_eV": null, "electron_affinity_eV": null}, "structure": {"cell": {"a": 10.007, "c": 11.429}, "sites": [["La", "18f", 0.0406, 0.2668, 0.2045], ["Sc", "3a", 0, 0, 0], ["Sc", "3b", 0, 0, 0.5], ["O", "18f", 0.0272, 0.1815, 0.8865], ["O", "18f", 0.0308, 0.2025, 0.4056]], "relaxed_in": "r²SCAN", "starting_structure": "a calculated one from the Materials Project", "slab": {"atoms": 60, "thickness_A": 20.7, "surface_cell": {"a": 6.92, "b": 6.92, "gamma": 92.6}}}, "ground_state": {"method": "r²SCAN", "program": "dft", "energy_above_hull_meV_per_atom": 44, "magnetic_order": "none"}, "notes_on_the_results": {"notes": ["As cut, the slab has an electric field inside, from a polar cut or from charge that passes between its sides, and it wasn't relaxed. Another termination of this face needn't have one. Such a field tilts a slab's levels, and makes its energy depend on its thickness. So its figures are unreliable, and none is given as a value.", "The remaining notes are on the crystal's structure and ground state.", "Learned potentials relaxed some other structures of this formula and put them higher, and DFT didn't calculate them, so one may still be lower."], "on_the_method": {"known_error": "None applies, since it gives no value."}}, "run_times": {"this_property": ["The learned potential PET-OMat, first guess at the structure, which DFT may not use (20 atoms): 9 s on 4 vCPUs (AMD EPYC).", "The learned potential PET-OMat, screening and relaxations of candidate slabs, 5 runs: from 2.3 min (at most 128 atoms, 1 face) to 8.6 min (at most 128 atoms, 14 faces) on 16 vCPUs (AMD EPYC), summing to 25 min.", "r²SCAN relaxation in a fixed cell (100 atoms, 3 k-points, cell with vacuum, 7 steps): 54 s on 16 vCPUs (AMD EPYC).", "r²SCAN single point (100 atoms, 3 k-points, cell with vacuum): 28 s on 16 vCPUs (AMD EPYC).", "r²SCAN single point (20 atoms, 36 k-points): 12 s on 4 vCPUs (AMD EPYC 9R45).", "r²SCAN relaxation in a fixed cell, 5 runs (cell with vacuum): from 31 s (60 atoms, 6 k-points, 7 steps) to 2.1 min (160 atoms, 3 k-points, 7 steps) on 16 vCPUs, summing to 5.5 min.", "r²SCAN single point, 16 runs: from 16 s (60 atoms, 4 k-points, cell with vacuum) to 5.4 min (80 atoms, 48 k-points, cell with vacuum) on 16 vCPUs (AMD EPYC), summing to 21 min.", "r²SCAN single point, 3 runs (20 atoms): from 15 s to 19 s (both of those: 36 k-points) on 4 vCPUs (AMD EPYC), summing to 52 s.", "r²SCAN single point with band energies, 3 runs (cell with vacuum): from 71 s (80 atoms, 9 k-points, bands at 17 k-points) to 3.0 min (160 atoms, 3 k-points, bands at 11 k-points) on 16 vCPUs (AMD EPYC), summing to 6.0 min.", "r²SCAN single point with band energies (20 atoms, 3×3×3 k-mesh, bands at 1 k-point): 9 s on 4 vCPUs (AMD EPYC).", "HSE06 single point with band energies (20 atoms, 3×3×3 k-mesh, bands at 2 k-points): 73 s on 16 vCPUs (Intel Xeon).", "HSE06 single point, 3 runs (cell with vacuum): from 80 s (60 atoms, 4 k-points) to 2.9 min (100 atoms, 2 k-points) on 16 vCPUs (AMD EPYC), summing to 6.0 min.", "Together these used 18 vCPU-hours.", "These runs were for 6 cuts of its faces together."]}}